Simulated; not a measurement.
{"formula": "LaScPd2Ga2", "space_group": "P-3m1", "property": "relaxed structure and formation energy", "method": {"name": "r²SCAN", "program": "dft", "known_error": "On alloys and other crystals with few anions or none in our tests, it missed measured formation enthalpies by 0.05 eV per atom and volumes by 1.5% on average. Its competing phases and elements may have used any of our builds. Put on one zero, their energies agreed within 0.13 meV per atom in nine of ten, but about one magnetic run in fifty ended in another state."}, "notes": ["A learned potential took the relaxation's first steps, and DFT finished it. No distortion of lower symmetry was looked for, except any that an order of spins or orbitals brings, so the crystal may be unstable against one.", "The hull is built from a list of measured and predicted phases of these elements, in the same method. Most of those were relaxed by a learned potential and then loosely by DFT, which in a few left the potential's cell as it was.", "In our tests the cohesive energies of 22 transition metals missed by 0.4 eV per atom on average, and a compound carries its elements' errors in proportion.", "The states at the Fermi level are averaged over about 0.1 eV.", "Our list of phases has no other structure of this formula, so none was compared."], "structure": {"cell": {"a": 4.457, "c": 6.992}, "sites": [["La", "1a", 0, 0, 0], ["Sc", "1b", 0, 0, 0.5], ["Pd", "2d", "1/3", "2/3", 0.3014], ["Ga", "2d", "1/3", "2/3", 0.6984]], "relaxed_in": "r²SCAN", "before_relaxation": {"source": "a calculated one from the Alexandria database", "space_group": "P-3m1", "cell": {"a": 4.497, "c": 6.923}, "sites": [["La", "1a", 0, 0, 0], ["Sc", "1b", 0, 0, 0.5], ["Pd", "2d", "1/3", "2/3", 0.2969], ["Ga", "2d", "1/3", "2/3", 0.7014]]}}, "values": {"formation_energy_eV_per_atom": -0.897, "energy_above_hull_meV_per_atom": 0, "cohesive_energy_eV_per_atom": 4.54, "band_gap_eV": 0.0, "states_at_fermi_level_per_eV_per_atom": 0.67, "unenhanced_sommerfeld_coefficient_mJ_per_K2_per_mol_of_atoms": 1.57, "density_g_per_cm3": 7.4, "volume_Å3_per_atom": 20.05, "magnetic_order": "none", "dimensions_of_bonding": 3, "is_polar": false, "nearest_neighbours_Å": {"Pd–Ga": 2.57, "Sc–Ga": 2.92, "La–Pd": 3.33}, "neighbours": {"La": "6 Pd at 3.33 Å, 6 Ga at 3.33 Å and 2 Sc at 3.50 Å", "Sc": "6 Ga at 2.92 Å, 6 Pd at 2.92 Å and 2 La at 3.50 Å", "Pd": "4 Ga (3 at 2.57 and 1 at 2.78 Å), 3 Sc at 2.92 Å and 3 La at 3.33 Å", "Ga": "4 Pd (3 at 2.57 and 1 at 2.78 Å), 3 Sc at 2.92 Å and 3 La at 3.33 Å"}, "shortest_distances_of_other_pairs_Å": {"Ga–Ga": 3.78, "Pd–Pd": 3.79}, "lowest_mixture_of_other_formulas": [{"formula": "LaPdGa", "space_group": "Pnma", "share_of_atoms": 0.5, "formation_energy_eV_per_atom": -0.89, "structure_is_by_analogy": true}, {"formula": "ScPdGa", "space_group": "Pnma", "share_of_atoms": 0.5, "formation_energy_eV_per_atom": -0.892, "structure_is_from": "the Materials Project"}], "energy_above_that_mixture_meV_per_atom": -6}, "notes_on_the_results": {"notes": ["The formation energy is relative to double hcp La, hcp Sc (ferromagnetic in r²SCAN, unlike the real metal; the moments lower that metal by about 40 meV per Sc atom), fcc Pd (ferromagnetic in r²SCAN, unlike the real metal; the moments lower that metal by about 10 meV per Pd atom) and α-Ga.", "The relaxed crystal is itself among the listed phases, one from Alexandria.", "No lower state came from starting with parallel or opposed spins."]}, "run_times": {"relaxation_and_ground_state": ["The learned potential PET-MAD, first guess at the structure, which DFT may not use (6 atoms): 19 s on 4 vCPUs (AMD EPYC).", "r²SCAN single point, 9 runs: from 8 s (6 atoms, 100 k-points, spin-polarised) to 32 s (12 atoms, 192 k-points, spin-polarised, light settings) on 4 vCPUs (Intel Xeon), summing to 2.4 min.", "r²SCAN single point, 2 runs (12 atoms, spin-polarised, light settings): 20 s (160 k-points) and 29 s (256 k-points) on 16 vCPUs (Intel Xeon).", "r²SCAN relaxation (6 atoms, 450 k-points, 5 steps): 23 s on 4 vCPUs (Intel Xeon).", "r²SCAN single point with band energies (6 atoms, 450 k-points, bands at 254 k-points): 35 s on 4 vCPUs (Intel Xeon).", "Together these used 28 vCPU-minutes."]}}